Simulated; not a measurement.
{"material": "amorphous Si₇₀Al₂₂Ba₈ oxynitride with 44% N", "family": "silicate glasses and oxynitrides", "design": {"base": "Si", "second": "Ba", "second_percent": 8, "third": "Al", "third_percent": 22, "fourth": null, "fourth_percent": 0, "nitrogen": 44}, "nominal_atomic_percent": {"Al": 8.86, "Ba": 3.22, "N": 26.28, "O": 33.45, "Si": 28.18}, "method": "One cell of this glass, which learned potentials quenched from the melt and DFT then relaxed. One cell's values scatter about the glass's. Springs kept the hot anions from pairing. So fast a quench leaves more disorder than a real glass has, and the composition may really crystallise or unmix. VASP then calculated the cells in r²SCAN+rVV10 at one k-point, without spin. A cell counts as relaxed if no force is over 0.15 eV/Å. A learned potential proposes how the ions follow a strain or a field, and directions in which it slides are pinned. That can leave one cell's modulus a fifth too high. The moduli are Voigt's averages, an upper bound. Neighbours are counted within 1.32 times the cation's usual distance to its three nearest anions, and their means are over the cations. The mean bond length averages each kind of bond's median. The formation energy is from the elements' crystals and molecules, whose runs had their own cutoff and k-meshes, with no correction. The electrons' responses are plain r²SCAN's. The spectrum is of independent electrons on a finer mesh, with the empty bands raised by HSE06's shift. Tauc's line is fitted where α is 30,000 to 200,000 per cm, and no gap is given where it ends well below the cells' lowest transitions. The index is at 633 nm, from ε∞ in a finite field, with that spectrum's dispersion.", "check_against_measurements": {"summary": "Against measurements on dense films and bulk glasses of oxides and oxynitrides, this method's mean error, and its root-mean-square error in a change, were: density 1% low and 5% (45 cases); Young's modulus 18% low and 21% (29 cases); index 1% high and 3% (34 cases); dielectric constant κ 3% low and 37% (76 cases); Tauc gap 13% low and 23% (31 cases, and 1 with no value). Over amorphous materials of all sorts, they were 1% high and 2% for 50 bond lengths, and 1% high and 13% for 53 coordination numbers. No formation energy or thermal conductivity was compared.", "properties": {"density": {"bar": "met", "least_change_taken_as_resolved": "12%"}, "Young's modulus": {"bar": "missed, with an error in a change of 21% (23% among films), against a bar of 11% and 64% for predicting no change", "least_change_taken_as_resolved": "26%"}, "refractive index": {"bar": "missed, with an error in a change of 4.1% among films, against a bar of 3.5% and 19% for predicting no change", "least_change_taken_as_resolved": "7%"}, "dielectric constant κ": {"bar": "missed, with an error in a change of 37% (45% among films), against a bar of 15% and 90% for predicting no change", "least_change_taken_as_resolved": "45%"}, "Tauc gap": {"bar": "missed, with an error in a change of 23%, against a bar of 9% and 39% for predicting no change", "least_change_taken_as_resolved": "26%"}, "mean bond length": {"bar": "missed, with an error in a change of 2.7% among films, against a bar of 2% and 22% for predicting no change", "least_change_taken_as_resolved": "4%"}, "mean coordination number": {"bar": "missed, with an error in a change of 13% (15% among films), against a bar of 10% and 69% for predicting no change", "least_change_taken_as_resolved": "17%"}}}, "atoms_in_the_cell": {"Al": 9, "Ba": 3, "N": 25, "O": 33, "Si": 27}, "density_g_per_cm3": 3.159, "youngs_modulus_gpa": 155.246, "mean_coordination": 4.385, "mean_bond_length_angstrom": 1.902, "formation_energy_ev_per_atom": -2.204, "bulk_modulus_gpa": 103.279, "shear_modulus_gpa": 62.125, "failures": [], "structure_from_the_learned_potential": {"cubic_cell_side_angstrom": 10.647, "positions_angstrom": {"Al": [[5.039, 10.526, 5.809], [7.505, 4.684, 6.485], [0.743, 5.321, 2.729], [4.454, 3.244, 9.814], [1.966, 2.668, 1.398], [9.365, 9.867, 3.938], [5.313, 8.457, 1.163], [7.67, 1.551, 3.092], [5.326, 4.382, 1.324]], "Ba": [[9.742, 8.112, 7.129], [4.933, 6.625, 5.57], [1.832, 1.139, 4.594]], "N": [[1.9, 3.892, 2.754], [10.058, 4.563, 1.59], [0.158, 10.359, 3.101], [4.818, 10.165, 1.704], [7.114, 4.413, 1.178], [1.144, 6.675, 1.441], [3.747, 0.283, 10.056], [1.105, 9.889, 6.701], [3.765, 2.426, 8.353], [9.095, 4.241, 7.413], [8.943, 6.712, 0.921], [10.578, 6.193, 4.299], [7.667, 5.932, 9.254], [3.595, 7.953, 0.317], [10.398, 1.695, 6.719], [5.022, 4.884, 10.197], [8.349, 2.08, 1.462], [1.594, 9.561, 0.771], [9.088, 3.437, 10.098], [0.444, 1.733, 1.062], [1.127, 3.755, 8.143], [5.628, 8.24, 3.106], [3.736, 10.477, 7.091], [2.612, 8.634, 8.763], [10.486, 5.808, 9.447]], "O": [[7.669, 10.33, 3.312], [6.08, 4.974, 7.514], [10.01, 10.334, 8.614], [2.984, 1.378, 1.98], [4.985, 7.012, 8.659], [1.4, 1.189, 8.779], [7.832, 0.381, 9.74], [0.982, 6.127, 6.935], [2.929, 8.38, 2.875], [0.548, 3.931, 5.584], [3.085, 7.969, 6.195], [9.656, 10.067, 0.673], [8.619, 8.482, 9.503], [6.557, 3.963, 5.221], [2.515, 3.205, 10.411], [6.674, 2.628, 9.546], [4.018, 3.276, 4.579], [9.081, 10.254, 5.662], [6.31, 9.277, 5.455], [5.777, 0.535, 8.299], [2.572, 5.941, 9.091], [8.121, 6.248, 5.782], [7.883, 1.514, 7.254], [3.997, 10.295, 4.382], [6.104, 2.291, 3.236], [8.581, 1.906, 4.597], [8.457, 8.162, 4.082], [6.545, 7.791, 0.24], [4.918, 2.437, 0.734], [2.539, 5.466, 4.711], [4.425, 5.003, 2.684], [5.623, 1.495, 5.68], [8.066, 5.671, 3.285]], "Si": [[1.03, 5.489, 5.412], [4.171, 0.761, 8.408], [7.111, 1.303, 8.638], [5.927, 5.643, 8.987], [1.2, 5.434, 8.439], [2.169, 8.054, 1.465], [7.595, 3.051, 0.252], [8.408, 5.285, 1.763], [8.891, 1.188, 6.002], [9.057, 10.018, 9.866], [9.03, 4.796, 9.037], [7.92, 7.251, 10.328], [4.192, 0.914, 1.01], [10.494, 6.091, 0.507], [0.48, 0.426, 7.662], [3.253, 4.354, 3.616], [3.503, 7.27, 9.319], [0.338, 10.64, 1.473], [2.604, 9.197, 7.083], [10.527, 3.373, 6.992], [4.252, 9.367, 3.125], [5.614, 2.756, 4.709], [8.881, 6.51, 4.378], [2.152, 2.623, 8.894], [2.804, 9.529, 10.211], [9.823, 2.817, 0.942], [6.883, 8.996, 3.96]]}}, "structure_relaxed_by_dft": {"cubic_cell_side_angstrom": 10.639, "positions_angstrom": {"Al": [[5.025, 10.522, 5.804], [7.51, 4.685, 6.468], [0.725, 5.301, 2.74], [4.813, 3.188, 9.637], [1.944, 2.662, 1.416], [9.364, 9.838, 3.946], [5.301, 8.456, 1.158], [7.653, 1.536, 3.09], [5.263, 4.412, 1.262]], "Ba": [[9.758, 8.104, 7.143], [4.924, 6.619, 5.537], [1.835, 1.173, 4.604]], "N": [[1.866, 3.868, 2.792], [10.033, 4.554, 1.588], [0.188, 10.313, 3.14], [4.825, 10.17, 1.701], [7.073, 4.423, 1.168], [1.142, 6.65, 1.45], [3.722, 0.261, 10.052], [1.1, 9.884, 6.696], [3.781, 2.42, 8.387], [9.09, 4.232, 7.403], [8.926, 6.706, 0.916], [10.566, 6.194, 4.294], [7.674, 5.957, 9.223], [3.586, 7.939, 0.312], [10.393, 1.695, 6.711], [5.032, 4.887, 10.125], [8.319, 2.076, 1.463], [1.586, 9.537, 0.792], [9.062, 3.423, 10.089], [0.42, 1.699, 1.125], [1.155, 3.755, 8.11], [5.627, 8.237, 3.097], [3.735, 10.452, 7.091], [2.586, 8.618, 8.754], [10.483, 5.792, 9.449]], "O": [[7.678, 10.319, 3.311], [6.083, 4.966, 7.498], [10.038, 10.34, 8.639], [3.006, 1.405, 1.989], [4.983, 7.046, 8.613], [1.439, 1.213, 8.749], [7.854, 0.413, 9.742], [0.968, 6.129, 6.936], [2.942, 8.363, 2.877], [0.541, 3.936, 5.569], [3.072, 7.95, 6.188], [9.639, 10.039, 0.707], [8.612, 8.499, 9.497], [6.566, 3.958, 5.206], [2.349, 3.244, 10.452], [6.663, 2.642, 9.492], [4.021, 3.301, 4.592], [9.073, 10.23, 5.666], [6.303, 9.286, 5.45], [5.765, 0.52, 8.336], [2.585, 5.931, 9.065], [8.114, 6.255, 5.784], [7.879, 1.489, 7.233], [3.993, 10.296, 4.378], [6.075, 2.241, 3.251], [8.579, 1.9, 4.584], [8.448, 8.154, 4.077], [6.522, 7.784, 0.221], [4.932, 2.437, 0.673], [2.537, 5.47, 4.715], [4.382, 4.996, 2.651], [5.596, 1.507, 5.717], [8.053, 5.672, 3.286]], "Si": [[1.025, 5.5, 5.41], [4.145, 0.742, 8.413], [7.116, 1.273, 8.611], [5.932, 5.69, 8.949], [1.204, 5.422, 8.439], [2.164, 8.027, 1.477], [7.579, 3.059, 0.271], [8.379, 5.283, 1.76], [8.902, 1.178, 5.985], [9.07, 10.024, 9.88], [9.023, 4.793, 9.025], [7.915, 7.259, 10.317], [4.189, 0.923, 0.994], [10.481, 6.072, 0.518], [0.5, 0.442, 7.664], [3.23, 4.351, 3.615], [3.498, 7.265, 9.299], [0.337, 10.607, 1.513], [2.592, 9.181, 7.075], [10.533, 3.375, 6.984], [4.252, 9.372, 3.119], [5.606, 2.751, 4.716], [8.876, 6.508, 4.376], [2.177, 2.664, 8.946], [2.781, 9.503, 10.209], [9.806, 2.791, 0.946], [6.876, 8.993, 3.952]]}}, "run_times": ["melt and quench on the learned potential PET-MAD-S 1.6 (with VASP's single points, to correct its pressure), 6 runs (97 to 104 atoms): 5,340 to 6,027 s each on 4 vCPUs (AMD EPYC).", "r²SCAN+rVV10 relaxation in VASP, 6 runs (97 to 104 atoms): 294 to 1,222 s each on 16 vCPUs (AMD EPYC, Intel Xeon).", "r²SCAN response to a field in VASP, 4 runs (102 to 104 atoms): 667 to 1,796 s each on 16 vCPUs (AMD EPYC, Intel Xeon).", "r²SCAN+rVV10 force constants in VASP, 4 runs (102 to 104 atoms): 438 to 571 s each on 16 vCPUs (AMD EPYC, Intel Xeon).", "r²SCAN+rVV10 elastic constants in VASP, 6 runs (97 to 104 atoms): 753 to 1,281 s each on 16 vCPUs (AMD EPYC, Intel Xeon).", "HSE06 levels in VASP, 4 runs (102 to 104 atoms): 128 to 198 s each on 16 vCPUs (AMD EPYC, Intel Xeon).", "r²SCAN optical spectrum in VASP, 4 runs (102 to 104 atoms): 458 to 888 s each on 16 vCPUs (AMD EPYC, Intel Xeon)."]}